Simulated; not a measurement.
{"formula": "La3Ir4Ge4", "space_group": "Immm", "property": "relaxed structure and formation energy", "method": {"name": "r²SCAN", "program": "our DFT code", "known_error": "On alloys and other crystals with few anions or none in our tests, it missed measured formation enthalpies by 0.05 eV per atom and volumes by 1.5% on average. Its competing phases and elements may have used any of our builds. Put on one zero, their energies agreed within 0.13 meV per atom in nine of ten, but about one magnetic run in fifty ended in another state."}, "notes": ["A learned potential took the relaxation's first steps, and DFT finished it. No distortion of lower symmetry was looked for, except any that an order of spins or orbitals brings, so the crystal may be unstable against one.", "The values with spin–orbit coupling rest on a further run, with no atom moved. All the others leave it out. In our tests on six compounds, our DFT code and VASP differed by 0.01 eV per atom on average in the coupling's effect on the formation energy.", "The hull is built from a list of measured and predicted phases of these elements, in the same method. Most of those were relaxed by a learned potential and then loosely by DFT, which in a few left the potential's cell as it was.", "In our tests the cohesive energies of 22 transition metals missed by 0.4 eV per atom on average, and a compound carries its elements' errors in proportion.", "The states at the Fermi level are averaged over about 0.1 eV.", "A label such as La1 counts that element's sites, in the structure's order.", "The formation energy is relative to double hcp La, fcc Ir and diamond Ge.", "Our list of phases has no other structure of this formula, so none was compared."], "values": {"formation_energy_eV_per_atom": -0.922, "energy_above_hull_meV_per_atom": 0, "cohesive_energy_eV_per_atom": 6.0, "band_gap_eV": 0.0, "states_at_fermi_level_per_eV_per_atom": 0.47, "unenhanced_sommerfeld_coefficient_mJ_per_K2_per_mol_of_atoms": 1.11, "density_g_per_cm3": 10.84, "volume_Å3_per_atom": 20.55, "magnetic_order": "none", "formation_energy_with_spin_orbit_eV_per_atom": -0.911, "band_gap_with_spin_orbit_eV": 0.0, "states_at_fermi_level_with_spin_orbit_per_eV_per_atom": 0.46, "dimensions_of_bonding": 3, "is_polar": false, "nearest_neighbours_Å": {"Ir–Ge": 2.48, "La–Ir": 3.19, "La–Ge": 3.2}, "neighbours": {"La1": "8 Ge at 3.24 Å and 4 Ir at 3.30 Å", "La2": "8 Ir (4 at 3.19 and 4 at 3.41 Å) and 6 Ge (2 at 3.20 and 4 at 3.28 Å)", "Ir1": "4 Ge (2 at 2.48 and 2 at 2.50 Å), 4 Ir at 2.99 Å and 4 La at 3.41 Å", "Ir2": "3 Ge at 2.48 Å and 6 La (4 at 3.19 and 2 at 3.30 Å)", "Ge1": "2 Ir at 2.48 Å, 1 Ge at 2.51 Å and 6 La (2 at 3.20 and 4 at 3.24 Å)", "Ge2": "5 Ir (3 at 2.48 and 2 at 2.50 Å) and 4 La at 3.28 Å"}, "lowest_mixture_of_other_formulas": [{"formula": "LaIrGe", "space_group": "P2_13", "share_of_atoms": 0.545, "formation_energy_eV_per_atom": -0.943, "structure_is_by_analogy": true}, {"formula": "LaIr2Ge2", "space_group": "P4/nmm", "share_of_atoms": 0.455, "formation_energy_eV_per_atom": -0.869, "structure_is_from": "the Materials Project"}], "energy_above_that_mixture_meV_per_atom": -12}, "structure": {"cell": {"a": 4.202, "b": 4.241, "c": 25.372}, "sites": [["La", "2a", 0, 0, 0], ["La", "4j", 0.5, 0, 0.3554], ["Ir", "4i", 0, 0, 0.2496], ["Ir", "4j", 0.5, 0, 0.1001], ["Ge", "4i", 0, 0, 0.4505], ["Ge", "4j", 0.5, 0, 0.1979]], "relaxed_in": "r²SCAN", "before_relaxation": {"source": "a calculated one, made by putting other elements into a structure from the Materials Project or the Crystallography Open Database and relaxing it with the learned potential PET-OMat", "space_group": "Immm", "cell": {"a": 4.212, "b": 4.275, "c": 25.48}, "sites": [["La", "2a", 0, 0, 0], ["La", "4j", 0.5, 0, 0.3552], ["Ir", "4i", 0, 0, 0.2498], ["Ir", "4j", 0.5, 0, 0.0997], ["Ge", "4i", 0, 0, 0.4505], ["Ge", "4j", 0.5, 0, 0.1973]]}}, "notes_on_the_results": {"notes": ["The relaxed crystal is itself among the listed phases, one built by analogy with a form of La₃Rh₄Ge₄.", "No lower state came from starting with parallel or opposed spins."]}, "run_times": {"relaxation_and_ground_state": ["The learned potential PET-MAD, first guess at the structure, which DFT may not use (11 atoms): 19 s on 4 vCPUs (AMD EPYC).", "Our DFT code, r²SCAN single point, 8 runs (11 atoms): from 12 s (144 k-points, light settings) to 29 s (144 k-points, spin-polarised, light settings) on 4 vCPUs (AMD EPYC), summing to 2.7 min.", "Our DFT code, r²SCAN single point, 4 runs (22 atoms, spin-polarised, light settings): from 19 s (72 k-points) to 26 s (100 k-points) on 16 vCPUs (AMD EPYC), summing to 88 s.", "Our DFT code, r²SCAN relaxation (11 atoms, 200 k-points, 6 steps): 16 s on 16 vCPUs (AMD EPYC).", "Our DFT code, r²SCAN single point with band energies (11 atoms, 200 k-points, bands at 174 k-points): 15 s on 16 vCPUs (Intel Xeon).", "Our DFT code, r²SCAN single point with density of states (11 atoms, 147 k-points, 1,176-point k-mesh for the density of states): 17 s on 16 vCPUs (AMD EPYC).", "Our DFT code, r²SCAN+SOC single point with density of states (11 atoms, 147 k-points, 1,176-point k-mesh for the density of states): 2.1 min on 16 vCPUs (AMD EPYC).", "Together these used 82 vCPU-minutes."]}}